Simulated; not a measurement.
{"formula": "C13H8N2OTe", "space_group": "C2", "property": "effective masses", "method": {"name": "r²SCAN+rVV10 without spin–orbit coupling or phonons, as the bare bands' conductivity masses, averaged over each edge's carriers at 300 K", "program": "The DFT code and BoltzTraP2 26.3.1"}, "notes": ["A carrier's mass is the harmonic mean over directions.", "The distance to the next band is the least at one k-point, among the states within 0.1 eV of the edge.", "Values are capped at 50 mₑ. A heavier mass is only rough, and the interpolation's noise can make it far too light.", "Coordinates of k are in the reciprocal axes of the conventional cell."], "caution": "Some of these results are doubtful; see the notes after them.", "values": {"electron_mass_mₑ": 2.9, "electron_masses_by_direction_mₑ": {"along b": 1.6, "along a": 2.4, "normal to the ab plane": "over 50"}, "electron_density_of_states_mass_mₑ": 3.2, "effective_density_of_conduction_states_at_300_K_per_cm3": 1.4e+20, "conduction_bottom_at": "zone-boundary point k = (1, 0, 0)", "distance_to_the_next_conduction_band_eV": 0.61, "hole_mass_mₑ": 5.5, "hole_masses_by_direction_mₑ": {"along b": 2.7, "along a": 5.8, "normal to the ab plane": "over 50"}, "hole_density_of_states_mass_mₑ": 6.2, "effective_density_of_valence_states_at_300_K_per_cm3": 3.8e+20, "valence_top_at": "zone-boundary point k = (0, 0, 0.5)", "distance_to_the_next_valence_band_eV": 0.03}, "structure": {"cell": {"a": 10.469, "b": 7.624, "c": 13.897, "beta": 95.77}, "sites": [["C", "4c", 0.0331, 0, 0.1706], ["C", "4c", 0.0349, 0.3736, 0.1763], ["C", "4c", 0.0645, 0.2862, 0.8828], ["C", "4c", 0.0671, 0.0938, 0.8845], ["C", "4c", 0.1198, 0.7643, 0.4061], ["C", "4c", 0.1189, 0.6074, 0.3551], ["C", "4c", 0.1279, 0.0897, 0.2235], ["C", "4c", 0.1285, 0.2774, 0.2288], ["C", "4c", 0.1502, 0.279, 0.5918], ["C", "4c", 0.1505, 0.1216, 0.6417], ["C", "4c", 0.2339, 0.5339, 0.3309], ["C", "4c", 0.2349, 0.8506, 0.4327], ["C", "4c", 0.2418, 0.3587, 0.2845], ["H", "4c", 0.0315, 0.8579, 0.1699], ["H", "4c", 0.036, 0.5157, 0.1762], ["H", "4c", 0.0293, 0.819, 0.4228], ["H", "4c", 0.028, 0.543, 0.3353], ["H", "4c", 0.0604, 0.3466, 0.5721], ["H", "4c", 0.0618, 0.064, 0.6605], ["H", "4c", 0.2064, 0.0206, 0.2637], ["H", "4c", 0.2353, 0.9743, 0.4713], ["O", "4c", 0.1565, 0.7772, 0.7068], ["N", "4c", 0.1554, 0.3699, 0.9371], ["N", "4c", 0.1619, 0.0195, 0.9392], ["Te", "4c", 0.2232, 0.7013, 0.9911]], "relaxed_in": "r²SCAN+rVV10", "starting_structure": "a measured one from the Crystallography Open Database"}, "ground_state": {"method": "r²SCAN+rVV10", "program": "dft", "energy_above_hull_meV_per_atom": 287, "magnetic_order": "none"}, "notes_on_the_results": {"notes": ["Electrons, whose edge lies at the zone-boundary point k = (1, 0, 0): 1.63 mₑ along b, 2.37 along a and 150 normal to the ab plane, with a harmonic mean of 2.88. Their density-of-states mass, with all bands and valleys, is 3.17 mₑ. At the edge's own wavevector, the next band lies 0.76 eV higher. Among the states within 0.1 eV of the edge, that vertical distance falls to about 0.61 eV.", "Holes, whose edge lies at the zone-boundary point k = (0, 0, 0.5): 2.66 mₑ along b, 5.82 along a and 1200 normal to the ab plane, with a harmonic mean of 5.47. Their density-of-states mass, with all bands and valleys, is 6.17 mₑ. At the edge's own wavevector, the next band lies 0.30 eV lower. Among the states within 0.1 eV of the edge, that vertical distance falls to about 0.03 eV.", "HSE06 puts the valence top near k = (0, 0.65, 0.35), so the holes' masses may differ from these.", "The remaining notes are on the crystal's structure and ground state.", "Its volume ends 5% smaller than in the measured structure from which it began. The calculation leaves out thermal and zero-point expansion.", "In our tests on crystals of molecules, so narrow a gap in r²SCAN+rVV10 was typically 25 to 40% narrower than HSE06's, which may itself be too narrow."], "on_the_method": {"known_error": "We have no test on crystals of molecules or on bands as narrow as its holes', whose masses depend strongly on the functional, and whose real carriers often hop as small polarons."}}, "run_times": {"this_property": ["r²SCAN+rVV10 single point with band energies, 5 runs (50 atoms, 18 k-points): from 29 s (bands at 30 k-points) to 2.9 min (bands at 267 k-points) on 16 vCPUs (Intel Xeon), summing to 10 min.", "BoltzTraP2, band interpolation and Boltzmann transport (50 atoms, 5 bands, 481 irreducible k-points): 3 s on 4 vCPUs (AMD EPYC).", "Together these used 2.7 vCPU-hours."]}}